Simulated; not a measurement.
{"formula": "Ni8N", "space_group": "Fm-3m", "property": "electric field gradients and quadrupole couplings", "method": {"name": "r²SCAN", "program": "our DFT code", "known_error": "In our tests on 74 crystals, none a known magnet or with a U, 83 quadrupole couplings lay typically 10% from the measured ones, but small ones can be far off, and in four salts with nearly degenerate d orbitals Fe's Mössbauer splittings were mostly 1.6 to 3 times too large."}, "notes": ["The gradients are for atoms at rest. Vzz is the tensor's principal value of largest size. A coupling is the size of eQVzz/h, for the isotope's tabulated quadrupole moment Q (Stone, IAEA, INDC(NDS)-0833, 2021). A site's number counts its element's sites in the structure's order.", "The gradients are those of the magnetic state, whose order, uneven filling of the orbitals or slight distortion can give a site a gradient or an asymmetry that the structure's symmetry forbids. Where it makes a site's atoms differ, the largest is given. An NQR line leaves out the hyperfine field of that order, which would split it.", "The remaining notes are on the crystal's structure and ground state.", "r²SCAN can give a metal moments that are too large, or that the real one lacks, and can choose the wrong order."], "caution": "Some of these results are doubtful; see the notes after them.", "values": {"sites": {"Ni1": {"Vzz_1e21_V_per_m2": 0.0}, "Ni2": {"Vzz_1e21_V_per_m2": 2.9, "asymmetry": 0.0, "Vzz_axis": "along ⟨100⟩ (towards a neighbouring N)", "isotope": "61Ni", "quadrupole_coupling_size_MHz": 11.3, "highest_NQR_line_MHz": 5.67}, "N": {"Vzz_1e21_V_per_m2": 0.0}}}, "structure": {"cell": {"a": 7.147}, "sites": [["Ni", "8c", 0.25, 0.25, 0.25], ["Ni", "24e", 0.2576, 0, 0], ["N", "4a", 0, 0, 0]], "relaxed_in": "r²SCAN", "starting_structure": "a guess, made by putting other elements into another crystal's structure, and relaxing or resizing it with learned potentials"}, "ground_state": {"method": "r²SCAN", "program": "our DFT code", "energy_above_hull_meV_per_atom": 79, "magnetic_order": "ferromagnetic"}, "notes_on_the_results": {"notes": ["By Löwdin's projections, Ni2's d orbitals hold 8.80 electrons, and dxy + dx²−y² − (dxz + dyz)/2 − dz² is +0.28, with z along the axis of Vzz. These counts move charge from anions to cations, so they compare only between sites with like neighbours, and to about 0.03 electron. A positive imbalance makes Vzz more positive, but uneven p orbitals, which aren't counted, often outweigh it.", "The gradient at Ni2 is less sure than the known error says. In our repeats of gradients over 0.3 × 10²¹ V/m² that passed our other checks, our DFT code's and VASP's sizes differed by over a quarter at 17 of 48 sites of Ni and 12 of 44 of Ir, against 4% of all others.", "The remaining notes are on the crystal's structure and ground state.", "The crystal's relaxation began in space group I4/mmm with 9 atoms in the primitive cell, and ended within 0.03 Å of the higher symmetry of space group Fm-3m."]}, "run_times": {"this_property": ["Our DFT code, r²SCAN single point with electric field gradients (9 atoms, 16×16×16 k-mesh, spin-polarised): 41 s on 16 vCPUs (AMD EPYC).", "Our DFT code, r²SCAN single point with electric field gradients (9 atoms, 13×13×13 k-mesh, spin-polarised): 94 s on 4 vCPUs (AMD EPYC).", "Our DFT code, r²SCAN single point (9 atoms, 1,024 k-points, spin-polarised): 56 s on 4 vCPUs (AMD EPYC).", "Together these used 21 vCPU-minutes."]}}